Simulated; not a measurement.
{"formula": "HfPt2Cu", "space_group": "Pmmn", "property": "optical response and colour of a metal", "method": {"name": "r²SCAN", "program": "dft", "known_error": "In our tests on 21 metals, its reflectance near 633 nm missed the measured one by 4 percentage points in the median, but by 19 to 28 in copper, TiN and AuAl₂, and in an earlier test by 38 in VN."}, "notes": ["The spectrum is that of independent particles, without local fields or spin–orbit coupling. The free electrons' damping isn't calculated, but taken as 0.1 eV. The transitions between bands are smeared by 0.1 eV, and their lifetimes, which would smooth peaks and dips, are left out.", "A reflectance is a flat surface's at normal incidence, and the colour is that of its mirror reflection in daylight. They and ε are means over polarisations. The film is free-standing and has that mean ε, and the sunlight is AM1.5G. The sphere is far smaller than the wavelength, and a value for a range is a mean over photon energy.", "r²SCAN puts the filled d bands of Cu too high, so any transitions from them begin too low, in a true metal by some tenths of an eV.", "The lowest plasmon is taken as the first energy at which ε₁ rises through zero with an ε₂ under 2, or under 5 if that zero is sharp. The strongest peak of energy loss can lie far higher. Over 8 eV ε₁ often grazes zero, so the plasmon can be many eV wide, and another zero could have counted. Its energy hasn't been tested against measurement."], "values": {"unscreened_plasma_energy_of_free_electrons_eV": 5.21, "least_unscreened_plasma_energy_over_polarisations_eV": 3.89, "polarisation_of_plasmon_and_onset": "along a", "lowest_plasmon_eV": 12.73, "interband_onset_eV": null, "reflectance_percent": {"450 nm": 51, "550 nm": 53, "633 nm": 56, "650 nm": 56}, "permittivity_at_633_nm": {"ε1": 1.7, "ε2": 22}, "interband_ε2": {"0.5 eV": 21, "0.75 eV": 25, "1 eV": 23, "1.25 eV": 19, "1.5 eV": 24, "2 eV": 20, "3 eV": 16, "5 eV": 11}, "colour_CIELAB": {"L*": 78, "a*": 1, "b*": 2, "C*": 2}, "sunlight_absorbed_by_an_opaque_piece_percent": 44, "daylight_through_a_10_nm_film_percent": 22, "width_of_hyperbolic_range_eV": 0.0, "absorption_of_a_small_sphere_in_water_um2_per_um3": {"400 to 700 nm": 13, "700 to 1350 nm": 5.0}, "mean_interband_ε2_from_800_to_2500_nm": 22}, "structure": {"origin_choice": 2, "cell": {"a": 4.577, "b": 5.578, "c": 4.854}, "sites": [["Hf", "2a", 0.25, 0.25, 0.1625], ["Pt", "4e", 0.25, 0.0006, 0.6795], ["Cu", "2b", 0.25, 0.75, 0.1888]], "relaxed_in": "r²SCAN", "starting_structure": "a calculated one from the Alexandria database"}, "ground_state": {"method": "r²SCAN", "program": "dft", "energy_above_hull_meV_per_atom": 0, "magnetic_order": "none"}, "notes_on_the_results": {"notes": ["The free electrons' plasma energy is 5.21 eV (6.2 along a, 5.2 along b and 3.9 along c). The plasmon is given for light polarised along a, where the crystal conducts best. That polarisation's ε₁ first rises through zero at 2.70 eV, but with an ε₂ of 12 that is too damped to count as a plasmon. The lowest zero that is sharp, or has little loss, is the plasmon at 12.73 eV.", "Up to 8 eV, the mean ε₂ of the transitions between bands has local peaks of 25 at 0.8 eV and 25 at 1.6 eV. For light polarised along a, the ε₂ of the transitions between bands is already over 1 at 0.3 eV, the lowest energy that is looked at, so no onset is given. A clear window, in which it stays under 1 just above the plasmon, is looked for only where the plasmon lies under 5 eV.", "At 633 nm, by axis, ε is −8.5 + 19i along a, 2.1 + 28i along b and 12 + 18i along c. Depending on the polarisation, it reflects 63% along a, 58% along b and 47% along c, a contrast of 16 points.", "The absorption of a small sphere of it in water has no strong, clear peak between 0.5 and 5 eV, but rises to 44 μm² per μm³ by 5 eV. The sphere's plasmon needs ε₁ near −3.5 and a small ε₂.", "From 2.77 eV to 5.50 eV, ε₁ is negative for one polarisation and positive for another, and that is the widest of several such stretches. But to count as hyperbolic it has to be larger in size than ε₂ in both, and no such range is 0.05 eV wide. Within that stretch it comes nearest at 4.36 eV, where ε is 3.5 + 8.6i along a, −4.4 + 13i along b and −0.50 + 9.0i along c."]}, "run_times": {"this_property": ["r²SCAN single point with independent-particle optics (8 atoms, 490 k-points, 245-point k-mesh for the optics, 152 bands, k·p interpolation between the k-points): 3.1 min on 4 vCPUs (Intel Xeon)."]}}